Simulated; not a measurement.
{"formula": "PbIBr", "space_group": "Pnma", "property": "point defect", "of": {"defect": "Cr on Pb's site"}, "method": {"name": "r²SCAN+rVV10 supercell at one k-point, searched from several starting structures in PBEsol, corrected for its size, and set against HSE06's band edges", "program": "VASP 6.6.1, with our DFT code for the band edges and the permittivity, and pydefect 0.10.1 for the correction", "known_error": "Twenty-nine levels of Ti to Cu, nearly all in tetrahedral semiconductors, were 0.2 eV from measured ones on average, but both in gaps of over 3.5 eV were 0.8 too high; formation energies were 0.5 eV off for Schottky and Frenkel pairs, nearly all in halides, and a like calculation of neutral oxygen vacancies was 0.8 eV off."}, "notes": ["Charges from +5 to −2 were calculated, in a supercell of 48 atoms whose images lie 12.4 Å apart. There, at one mean-value k-point, away from Γ, VASP relaxed 50 defect structures with PBEsol, and then, with r²SCAN+rVV10, the best at each charge that the defect held. A relaxation stops, often at its first step in the second functional, once it is predicted to gain under 4 meV more in the first or 8 meV in the second, and that gain is counted. One that runs out of steps may have up to 50 meV left. The size correction (after Kumagai and Oba) uses a static permittivity of 22 to 60 by axis.", "Only the nearest neighbours are listed, so longer bonds may be left out.", "The remaining notes are on the crystal's structure and ground state.", "Without spin–orbit coupling, the gap in r²SCAN+rVV10 of a halide of Tl or Pb is typically about 10% too narrow.", "With spin–orbit coupling a gap in r²SCAN+rVV10 is usually too narrow, so it needn't be nearer the real one than the gap without."], "caution": "Some of these results are doubtful; see the notes after them.", "values": {"stable_charges": null, "transition_levels": null, "formation_energy_with_fermi_level_at_valence_band_top_eV": null, "formation_energy_with_fermi_level_in_mid_gap_eV": null}, "structure": {"cell": {"a": 8.664, "b": 4.443, "c": 10.485}, "sites": [["Pb", "4c", 0.1639, 0.25, 0.1546], ["I", "4c", 0.0004, 0.25, 0.6708], ["Br", "4c", 0.3428, 0.25, 0.4464]], "relaxed_in": "r²SCAN+rVV10", "starting_structure": "a calculated one from the Materials Project"}, "ground_state": {"method": "r²SCAN+rVV10", "program": "our DFT code", "energy_above_hull_meV_per_atom": 0, "magnetic_order": "none"}, "notes_on_the_results": {"notes": ["The band edges are HSE06's, by our DFT code, 3.3 eV apart. Aligned by the mean electrostatic potential, HSE06's valence-band top lies 0.30 eV below r²SCAN+rVV10's, and its conduction-band bottom 0.11 eV above r²SCAN+rVV10's, whose gap is 2.84 eV with the supercell's settings. These values leave out spin–orbit coupling, which narrows the ground state's gap by 0.75 eV. Unless it is said below, a deep level stays put while those edges move, so its depth changes by that edge's shift.", "The defect's levels aren't settled, since at a charge of +4 a run didn't finish or didn't settle, and at a charge of +5 the whole cell rearranged. Started from the same rearrangement, the perfect supercell gains nothing that matters in PBEsol, so the rearrangement is the defect's own, and reaches too far for this cell.", "The study goes on without counting those runs of the defect, so none of the numbers below is settled. That leaves no calculated state at a charge of +5, though one there may be stable. It may lie far lower, so any formation energy below may be far too high, and any charge beyond those that were calculated is a guess. As the Fermi level rises through the gap, the defect's charge goes from +4 to +1, then 0, then −1. (+4/+1) lies 0.11 eV above the valence-band top and 3.14 eV below the conduction-band bottom. It takes more than one electron at once (negative U), and there the charge +3 lies 0.06 eV higher and +2 lies 0.26 eV higher. (+1/0) lies 1.26 eV above the valence-band top and 2.00 eV below the conduction-band bottom. (0/−1) lies 2.58 eV above the valence-band top and 0.68 eV below the conduction-band bottom.", "At a charge of +4, with four unpaired electrons and 75% of the atoms' spin on one Cr, it has 2 Br at 2.46 to 2.69 Å and 4 I at 2.75 to 2.84 Å, where Pb had 4 Br at 2.98 to 3.43 Å and 4 I at 3.21 to 3.66 Å (of which 2 Br are now 3.96 to 4.77 Å away), and lies 1.1 Å off the site, and one Br atom has moved 1.9 Å towards the defect's site, and two Br have formed a bond of 2.64 Å. At a charge of +1, with three unpaired electrons and 92% of the atoms' spin on one Cr, it has 3 Br at 2.39 to 2.52 Å and 2 I at 2.75 Å, where Pb had 4 Br at 2.98 to 3.43 Å and 4 I at 3.21 to 3.66 Å (of which 2 I are now 4.41 Å away and 1 Br is now 4.24 Å away), and lies 0.9 Å off the site. At a charge of 0, with four unpaired electrons and 95% of the atoms' spin on one Cr, it has 3 Br at 2.57 to 2.65 Å and 2 I at 2.82 Å, where Pb had 4 Br at 2.98 to 3.43 Å and 4 I at 3.21 to 3.66 Å (of which 2 I are now 4.27 to 4.30 Å away and 1 Br is now 4.08 Å away), and lies 0.7 Å off the site. At a charge of −1, with five unpaired electrons and 97% of the atoms' spin on one Cr, it has 3 Br at 2.66 to 2.75 Å and 2 I at 2.98 Å, where Pb had 4 Br at 2.98 to 3.43 Å and 4 I at 3.21 to 3.66 Å (of which 2 I are now 4.18 to 4.22 Å away and 1 Br is now 3.94 Å away), and lies 0.6 Å off the site.", "Formation energy, not settled: 0.81 eV with the Fermi level in mid-gap (−0.80 eV at the valence-band top and 0.13 eV at the conduction-band bottom), under the conditions of growth that favour the defect most, with chemical potentials, counted from the elements at 0 K, of 0.00 eV for Cr and −0.09 eV for Pb, in equilibrium with elemental Cr, I₂ gas at 1000 K and 1 bar and solid PbBr₂ from the Materials Project. Where the energy is below zero, the defect would form until it had moved the Fermi level.", "At a charge of +1 the defect can capture an electron from the conduction-band bottom, which frees 2.00 eV. Its luminescence isn't settled, since its levels aren't, so these numbers are only for information. The atoms then move, by 5.8 amu^½ Å in mass-weighted distance, and give 0.62 eV to phonons, so the emission peaks at 1.37 eV. Of that relaxation, 0.23 eV is the correction for the cell's size, mostly for the ions' polarisation beyond it. The motion and its forces are only those within the cell. By the forces that set off that motion, the phonons' mean energy is 21 meV, and so the Huang–Rhys factor is 29. That makes the band 0.27 eV wide at half its height in the cold, and 0.44 eV at 300 K. The two states' parabolas cross 0.75 eV up, which is the classical barrier to capture without light. Any error in HSE06's gap passes into these energies.", "At a charge of +5, +4 and 0 at least one starting structure didn't settle, or rearranged the whole cell, and is left out. Where Cr has a partly filled d or f shell, its levels are less sure, since r²SCAN misplaces such a shell. That near the valence-band top, and at so high a charge, (+4/+1) may not lie in the gap at all, given the error of the correction for the cell's size.", "These further numbers aren't settled. A state at a charge of +5 isn't counted, since the whole cell rearranged. If it is counted, then by r²SCAN+rVV10's own states, at +5, +4, +3, +2, +1, 0, −1 and −2, (+5/+1) lies 0.25 eV above the valence-band top."]}, "run_times": {"this_property": ["Our DFT code, r²SCAN single point, 2 runs (12 atoms): 7 s (45 k-points) and 16 s (108 k-points) on 4 vCPUs (AMD EPYC).", "Our DFT code, r²SCAN single point with band energies, 3 runs (12 atoms): from 15 s (45 k-points, bands at 64 k-points) to 43 s (72 k-points, bands at 4 k-points) on 4 vCPUs, summing to 81 s.", "Our DFT code, r²SCAN single point with band energies (12 atoms, 45 k-points, bands at 27 k-points): 3 s on one H100 GPU.", "Our DFT code, HSE06 single point with band energies (12 atoms, 45 k-points, bands at 7 k-points): 3.0 min on 16 vCPUs (Intel Xeon).", "Our DFT code, r²SCAN DFPT Γ-point phonons, permittivity and Born charges with their ground state (12 atoms, 45 k-points, 84-point k-mesh for the density and further k-points of its own for the field's response): 6 s on one H100 GPU.", "Our DFT code, r²SCAN DFPT Γ-point phonons with their ground state (12 atoms, 96 k-points): 46 s on 16 vCPUs (AMD EPYC).", "pydefect, finite-size charge corrections, 51 runs: 1 to 3 s each on 4 vCPUs, summing to 1.7 min.", "Its runs, timed or not, include those on the perfect crystal, and any on an element, but not those behind its hull of competing phases."]}}